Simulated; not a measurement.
{"formula": "CsRb2CeF6", "space_group": "P2_1/c", "property": "band gap", "method": {"name": "HSE06, without phonons or spin–orbit coupling", "program": "dft", "known_error": "We have no test on such magnets, and in our tests on 44 magnetic insulators of 3d metals HSE06 missed the measured gap by 0.7 eV on average."}, "notes": ["The remaining notes are on the crystal's structure and ground state.", "r²SCAN+U can choose the wrong magnetic order, or give one to a crystal that really has none."], "caution": "The crystal's structure or ground state is in some doubt; see the notes after the results.", "structure": {"cell": {"a": 6.777, "b": 7.178, "c": 11.56, "beta": 123.78}, "sites": [["Cs", "2a", 0, 0, 0], ["Rb", "4e", 0.2169, 0.0428, 0.7297], ["Ce", "2d", 0.5, 0, 0.5], ["F", "4e", 0.1792, 0.1564, 0.4697], ["F", "4e", 0.2412, 0.7498, 0.3988], ["F", "4e", 0.4126, 0.0989, 0.2865]], "relaxed_in": "r²SCAN+U (U = 1 eV on Ce)", "starting_structure": "a calculated one from the Alexandria database"}, "values": {"band_gap_eV": 3.58, "gap_type": "direct", "valence_top_at": "Γ", "conduction_bottom_at": "Γ", "least_direct_gap_eV": 3.58, "sizes_of_the_largest_moments_within_atomic_spheres_μB": {"Ce": 0.93}}, "ground_state": {"method": "r²SCAN+U", "program": "dft", "energy_above_hull_meV_per_atom": 30, "band_gap_eV": 2.07, "magnetic_order": "ferromagnetic", "kind_of_order_is_decided_in_this_method": false}, "notes_on_the_results": {"notes": ["Both edges belong to the majority spin.", "The remaining notes are on the crystal's structure and ground state.", "The magnetic order is undecided, since the lowest states are too close to rank with confidence."]}, "run_times": {"this_property": ["HSE06 single point with band energies (20 atoms, 18 k-points, bands at 6 k-points, spin-polarised): 13 min on 16 vCPUs (Intel Xeon)."]}}